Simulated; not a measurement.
{"material": "amorphous SiO₂/largely crystalline HfO₂ with an oxide layer of 75% Lu and 25% Ho", "family": "dipole layers between amorphous silica and largely crystalline hafnia", "design": {"dopant": "Ho", "codopant": "Lu", "share": 75}, "added_cations_1e14_per_cm2": {"Ho": 1.81, "Lu": 5.44}, "method": "Learned potentials made this structure. NEP89 quenched the two films, and PET-MAD relaxed them, and then, with every mass set to 25 u, melted the middle of the stack at 5000 K, held it at 3200 K for 4.5 ps, cooled it to 1400 K in 9 ps and then to 100 K, and relaxed it. r²SCAN in our DFT code at 500 eV (PAW, Γ point, dipole correction) then relaxed it for up to 12 steps, towards 0.12 eV/Å. Atoms tagged 0 stayed where the potentials put them, and those tagged 2 moved as one body. The undoped stacks' and crystalline oxides' values were calculated beforehand in our DFT code, with the same PAW files. A threshold shift is the vacuum step of a blank, which is the same stack with a layer of HfO₂, less this stack's. The learned potential is poor for open 4f shells, so it melted Y in place of Ho, and only the DFT relaxation tells the two apart. There Ho is trivalent, with its 4f electrons held in the core, so their levels are left out of the gap.", "check_against_measurements": "This method missed its check: for six elements, differences between mean shifts were 0.32 V off, where 0.25 was allowed and predicting no change gives 0.44. That supports a large change's direction, and not its size. The other quantities are unchecked. No measured shift was compared for Ho. No measured shift was compared for Lu.", "limits": "There is no silicon channel, gate metal or fixed charge, and the layer was put at the interface by hand. The potentials have no explicit long-range electrostatics. PET-MAD's energies favour large dipoles more than r²SCAN's do, so it probably exaggerates differences between layers. The slab's free faces can set its gap. The melt's height is fixed by an assumed volume for each oxide, which the added thickness mostly repeats.", "note": "This is one small glass. Its step scatters from glass to glass by 0.6 to 1.2 V, depending on the layer, so only the mean of many is a prediction. A state's shares are as our DFT code divides it among the atoms, and another division would give other shares.", "caution": "Some of these results are doubtful; see the notes after them.", "zero_of_the_shifts": "The blank only adds HfO₂ to HfO₂, which should shift nothing, yet its vacuum step lies 0.26 ± 0.05 V from that of the stack with no layer, for an unknown cause. So the zero of these shifts is unsure by about that much, and those from the blank were mostly more negative than the measured ones. This layer's mean shift is negative from the blank and positive from the stack with no layer, so the calculation doesn't show which way it moves a threshold.", "threshold_shift_of_all_cells_V": {"mean": -0.136, "standard_error": 0.077, "cells": 128, "mean_from_the_stack_with_no_layer": 0.129}, "r2SCAN": {"vacuum_step_hafnia_less_silica_eV": -0.693, "slab_gap_eV": 4.347, "highest_filled_state_shares": {"O": 0.95, "Si": 0.0, "Hf": 0.04, "Lu": 0.0, "Ho": 0.01}, "lowest_empty_state_shares": {"O": 0.39, "Si": 0.0, "Hf": 0.61, "Lu": 0.0, "Ho": 0.0}, "threshold_shift_V": -1.203, "largest_force_left_eV_per_angstrom": 0.105, "dopants": {"Ho": {"effective_coordination_number": 5.82, "oxygen_bond_angstrom": 2.253, "share_of_its_oxygens_on_Si": 0.7, "share_of_its_oxygens_on_Hf": 0.3}, "Lu": {"effective_coordination_number": 5.38, "oxygen_bond_angstrom": 2.22, "share_of_its_oxygens_on_Si": 0.66, "share_of_its_oxygens_on_Hf": 0.38}}, "Si_O_Si_bridges": 38, "oxygens_on_one_Si": 20, "O_O_bonds": 0}, "structure_from_the_learned_potentials": {"cell_angstrom": [10.5, 10.5, 29.0], "elements": "O O O O Si Si O Si Si Si Si O O Si O O O O Si O O O Si O O O Si Si O Si Si Si Si O O O O Si O O O Si O Si O O O O Si O O O O O O Si Si O Si O O O O O Si O O O O Si O O Hf O O O O O O O O O O O O O O Hf O Hf O Hf O O Hf O O O O O Hf Hf O Hf O O O O O Hf O Hf Hf Hf O Hf O Hf O Hf O O O O O O Hf Hf Hf O Hf O O O Hf Hf Hf O O O O Hf Hf O O O Lu O Ho O Lu O Ho Lu O O O Lu O Lu O O O Lu", "tags": "11100110101111110100100100100100010101110111101110000011010011101010010111211112112221122211221212112121222222211222121212121112221211212112111211111111111111111111", "positions_angstrom": [[1.836, 3.615, 10.874], [0.949, 5.949, 13.626], [9.59, 5.179, 11.993], [1.158, 9.436, 7.249], [10.282, 9.322, 8.055], [6.915, 5.849, 15.048], [4.408, 9.525, 12.759], [3.871, 9.848, 6.563], [1.274, 2.484, 14.924], [7.702, 5.45, 6.514], [3.836, 0.175, 9.437], [6.417, 7.054, 14.024], [1.224, 6.141, 10.86], [10.329, 8.99, 13.265], [0.508, 9.62, 19.709], [1.01, 3.05, 13.331], [6.388, 6.367, 6.315], [0.432, 1.476, 11.156], [8.786, 3.986, 8.908], [4.925, 8.612, 6.393], [10.275, 4.443, 9.319], [4.45, 1.598, 8.884], [5.206, 7.167, 7.076], [8.91, 9.69, 13.576], [5.641, 7.363, 8.641], [8.546, 9.056, 5.475], [2.267, 6.107, 14.566], [4.771, 2.083, 7.371], [7.656, 3.997, 5.78], [1.25, 4.781, 9.917], [1.164, 9.407, 5.637], [3.706, 4.853, 7.971], [9.131, 0.048, 5.878], [4.689, 5.068, 9.254], [3.899, 6.18, 7.036], [7.845, 3.522, 10.131], [9.299, 10.493, 7.508], [6.718, 3.998, 11.205], [6.721, 8.311, 11.623], [6.458, 5.692, 10.865], [9.624, 7.906, 7.594], [0.91, 10.469, 10.739], [4.475, 7.326, 11.034], [7.72, 0.329, 13.856], [4.991, 10.025, 10.36], [0.422, 7.996, 5.229], [2.418, 0.156, 10.197], [6.875, 5.975, 16.621], [5.316, 6.42, 9.916], [3.931, 3.467, 7.139], [6.352, 2.299, 7.239], [4.395, 0.877, 6.328], [0.125, 0.099, 5.171], [2.744, 9.601, 5.378], [5.366, 3.192, 11.338], [1.588, 2.399, 11.924], [9.46, 7.758, 5.959], [0.884, 9.675, 12.169], [7.792, 2.586, 6.585], [8.871, 6.288, 5.739], [6.85, 0.641, 12.579], [7.339, 4.277, 12.64], [3.169, 7.364, 14.024], [8.246, 1.367, 5.596], [5.236, 8.875, 11.535], [8.867, 2.793, 7.797], [2.819, 1.519, 12.385], [2.251, 5.004, 8.67], [7.91, 5.144, 8.12], [0.284, 6.209, 12.192], [3.472, 9.816, 8.151], [0.039, 9.631, 9.637], [1.945, 2.564, 18.388], [5.733, 5.936, 19.795], [1.513, 9.473, 23.826], [5.962, 2.551, 16.727], [8.887, 5.989, 20.005], [8.536, 7.913, 18.244], [0.876, 4.46, 18.542], [6.756, 5.975, 23.828], [3.238, 9.517, 20.073], [3.233, 4.845, 14.143], [1.828, 7.723, 22.009], [9.571, 9.478, 23.776], [9.567, 5.982, 23.783], [8.506, 9.533, 20.237], [0.52, 2.416, 19.918], [5.608, 0.725, 23.397], [4.358, 4.232, 21.816], [8.2, 5.979, 22.307], [5.998, 7.886, 18.247], [4.552, 7.772, 19.689], [4.358, 0.726, 21.811], [7.084, 4.227, 22.013], [7.29, 6.255, 18.489], [7.083, 0.727, 22.012], [3.6, 4.231, 17.988], [4.314, 5.985, 23.774], [9.244, 2.699, 17.857], [10.4, 3.115, 15.517], [5.612, 4.227, 23.4], [4.574, 0.738, 19.718], [7.082, 7.727, 22.015], [4.587, 4.24, 19.766], [1.831, 0.725, 22.009], [9.61, 0.727, 21.822], [9.57, 2.477, 23.778], [6.757, 9.477, 23.829], [1.828, 4.229, 22.003], [2.946, 9.475, 22.293], [4.315, 9.478, 23.766], [9.882, 0.793, 19.589], [2.187, 6.004, 18.11], [0.365, 0.725, 23.404], [9.609, 4.229, 21.824], [5.608, 7.726, 23.401], [3.352, 7.714, 18.109], [0.366, 4.226, 23.404], [3.328, 0.972, 18.166], [0.363, 7.724, 23.407], [0.804, 7.341, 18.518], [1.512, 5.972, 23.827], [5.72, 4.812, 14.658], [1.513, 2.479, 23.82], [5.705, 2.518, 19.675], [8.444, 0.423, 18.02], [7.229, 2.315, 18.265], [2.948, 5.977, 22.295], [8.198, 9.477, 22.305], [4.315, 2.478, 23.765], [9.584, 3.952, 19.498], [6.757, 2.476, 23.824], [2.01, 6.042, 16.136], [8.401, 2.296, 20.202], [8.2, 2.476, 22.303], [9.891, 7.91, 19.732], [2.947, 2.478, 22.291], [0.767, 0.884, 17.854], [5.911, 0.419, 18.06], [9.61, 7.724, 21.823], [3.178, 2.585, 20.135], [5.197, 0.583, 16.063], [7.166, 9.435, 18.72], [4.357, 7.725, 21.813], [3.628, 9.884, 15.964], [1.13, 0.874, 14.859], [2.634, 9.684, 14.134], [6.833, 10.354, 15.176], [9.714, 1.156, 16.239], [7.579, 4.274, 18.668], [4.672, 6.108, 13.192], [9.916, 7.628, 12.375], [9.194, 3.744, 13.729], [4.943, 1.468, 12.508], [5.746, 9.526, 20.157], [4.614, 1.811, 14.594], [8.429, 5.635, 14.523], [7.869, 6.666, 12.456], [2.357, 2.854, 16.085], [2.134, 9.554, 18.181], [0.739, 8.706, 14.521], [8.534, 1.65, 14.368], [3.174, 5.934, 20.102], [4.341, 3.669, 15.774]]}, "structure_after_r2SCAN": {"cell_angstrom": [10.5, 10.5, 29.0], "elements": "O O O O Si Si O Si Si Si Si O O Si O O O O Si O O O Si O O O Si Si O Si Si Si Si O O O O Si O O O Si O Si O O O O Si O O O O O O Si Si O Si O O O O O Si O O O O Si O O Hf O O O O O O O O O O O O O O Hf O Hf O Hf O O Hf O O O O O Hf Hf O Hf O O O O O Hf O Hf Hf Hf O Hf O Hf O Hf O O O O O O Hf Hf Hf O Hf O O O Hf Hf Hf O O O O Hf Hf O O O Lu O Ho O Lu O Ho Lu O O O Lu O Lu O O O Lu", "tags": "11100110101111110100100100100100010101110111101110000011010011101010010111211112112221122211221212112121222222211222121212121112221211212112111211111111111111111111", "positions_angstrom": [[1.844, 3.579, 10.82], [1.0, 5.903, 13.608], [9.652, 5.148, 11.956], [1.158, 9.436, 7.249], [10.282, 9.322, 8.055], [7.018, 5.858, 15.008], [4.48, 9.511, 12.724], [3.871, 9.848, 6.563], [1.359, 2.485, 14.872], [7.702, 5.45, 6.514], [3.848, 0.173, 9.431], [6.512, 7.065, 13.988], [1.271, 6.124, 10.849], [10.386, 8.969, 13.25], [0.655, 9.585, 19.629], [1.082, 3.051, 13.288], [6.388, 6.367, 6.315], [0.455, 1.447, 11.161], [8.786, 3.986, 8.908], [4.925, 8.612, 6.393], [10.275, 4.458, 9.298], [4.45, 1.598, 8.884], [5.206, 7.167, 7.076], [8.97, 9.67, 13.538], [5.641, 7.363, 8.641], [8.546, 9.056, 5.475], [2.325, 6.072, 14.531], [4.771, 2.083, 7.371], [7.656, 3.997, 5.78], [1.251, 4.769, 9.904], [1.164, 9.407, 5.637], [3.706, 4.853, 7.971], [9.131, 0.048, 5.878], [4.701, 5.062, 9.245], [3.899, 6.18, 7.036], [7.857, 3.498, 10.121], [9.299, 10.493, 7.508], [6.749, 3.976, 11.21], [6.773, 8.287, 11.547], [6.482, 5.666, 10.852], [9.624, 7.906, 7.594], [0.931, 10.446, 10.731], [4.512, 7.313, 11.03], [7.807, 0.329, 13.826], [5.02, 10.011, 10.324], [0.422, 7.996, 5.229], [2.431, 0.133, 10.18], [7.013, 5.977, 16.578], [5.341, 6.403, 9.908], [3.931, 3.467, 7.139], [6.352, 2.299, 7.239], [4.395, 0.877, 6.328], [0.125, 0.099, 5.171], [2.744, 9.601, 5.378], [5.39, 3.187, 11.339], [1.629, 2.375, 11.887], [9.46, 7.758, 5.959], [0.936, 9.64, 12.15], [7.792, 2.586, 6.585], [8.871, 6.288, 5.739], [6.933, 0.628, 12.546], [7.41, 4.249, 12.621], [3.198, 7.354, 13.995], [8.246, 1.367, 5.596], [5.292, 8.862, 11.49], [8.867, 2.793, 7.797], [2.884, 1.514, 12.32], [2.251, 5.004, 8.67], [7.91, 5.144, 8.12], [0.337, 6.18, 12.18], [3.472, 9.816, 8.151], [0.043, 9.618, 9.636], [2.08, 2.521, 18.32], [5.884, 5.881, 19.723], [1.681, 9.432, 23.755], [6.065, 2.531, 16.684], [9.045, 5.953, 19.942], [8.69, 7.883, 18.182], [1.02, 4.424, 18.496], [6.923, 5.934, 23.757], [3.393, 9.48, 19.995], [3.312, 4.834, 14.093], [1.995, 7.682, 21.938], [9.738, 9.437, 23.705], [9.735, 5.941, 23.712], [8.66, 9.5, 20.165], [0.672, 2.372, 19.845], [5.776, 0.684, 23.326], [4.526, 4.191, 21.745], [8.368, 5.937, 22.235], [6.153, 7.845, 18.204], [4.704, 7.726, 19.62], [4.525, 0.684, 21.74], [7.251, 4.186, 21.942], [7.45, 6.22, 18.441], [7.25, 0.685, 21.941], [3.743, 4.198, 17.914], [4.481, 5.944, 23.703], [9.395, 2.669, 17.777], [10.481, 3.102, 15.464], [5.78, 4.186, 23.329], [4.721, 0.705, 19.649], [7.25, 7.686, 21.944], [4.734, 4.197, 19.696], [1.999, 0.684, 21.938], [9.778, 0.686, 21.751], [9.737, 2.435, 23.706], [6.924, 9.436, 23.757], [1.996, 4.188, 21.932], [3.113, 9.433, 22.221], [4.482, 9.437, 23.694], [10.025, 0.754, 19.518], [2.328, 5.963, 18.062], [0.533, 0.684, 23.332], [9.777, 4.188, 21.752], [5.775, 7.685, 23.33], [3.508, 7.66, 18.037], [0.534, 4.185, 23.333], [3.478, 0.942, 18.086], [0.531, 7.683, 23.336], [0.96, 7.307, 18.468], [1.68, 5.93, 23.756], [5.806, 4.837, 14.642], [1.68, 2.438, 23.749], [5.858, 2.486, 19.608], [8.582, 0.394, 17.941], [7.367, 2.284, 18.194], [3.116, 5.936, 22.224], [8.366, 9.436, 22.234], [4.483, 2.436, 23.694], [9.734, 3.916, 19.423], [6.924, 2.435, 23.753], [2.084, 6.001, 16.096], [8.554, 2.254, 20.123], [8.368, 2.435, 22.232], [10.041, 7.876, 19.664], [3.115, 2.437, 22.219], [0.895, 0.855, 17.772], [6.048, 0.383, 17.999], [9.778, 7.682, 21.751], [3.331, 2.546, 20.061], [5.285, 0.564, 16.04], [7.313, 9.401, 18.655], [4.525, 7.684, 21.742], [3.727, 9.845, 15.918], [1.23, 0.876, 14.804], [2.7, 9.652, 14.111], [6.922, 10.358, 15.147], [9.838, 1.148, 16.192], [7.74, 4.239, 18.586], [4.746, 6.13, 13.177], [9.979, 7.6, 12.367], [9.27, 3.728, 13.7], [5.007, 1.436, 12.484], [5.902, 9.496, 20.093], [4.698, 1.781, 14.563], [8.518, 5.623, 14.46], [7.936, 6.651, 12.399], [2.439, 2.852, 16.034], [2.276, 9.505, 18.11], [0.794, 8.692, 14.509], [8.634, 1.644, 14.324], [3.327, 5.892, 20.032], [4.444, 3.648, 15.733]]}, "notes_on_the_results": {"known_limit": "Where our DFT code holds a lanthanide's 4f shell in the core, it uses pslibrary's PAW files with an added f projector. That projector was set by agreement with VASP, so a repeat in VASP isn't wholly independent. "}, "run_times": ["melt and quench of 2 cells with the learned potential PET-MAD, 64 runs (164 atoms): 2,231 to 6,120 s each on 4 vCPUs (AMD EPYC, Intel Xeon).", "r²SCAN relaxation in our DFT code, 128 runs (164 atoms): 119 to 1,340 s each on 16 vCPUs (AMD EPYC, Intel Xeon).", "HSE06 single point in our DFT code, 4 runs (164 atoms): 562 to 1,025 s each on 16 vCPUs (AMD EPYC, Intel Xeon)."]}